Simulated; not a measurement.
{"fragment": "CO2", "formula": "CO2", "face": "Mo₃Si(110)", "about": "Part of a network of reactions for the thermal atomic layer deposition of Mo3Si on itself. The slab was cut from the crystal at rev-vdW-DF2's lattice (a = 4.891 Å), and is 6.7 Å thick, with its lowest 44% of atoms held and Si outermost. In rev-vdW-DF2 it had the lowest surface energy of 15 endings of 5 low-index faces that aren't polar, each in its smallest cell, at chemical potentials midway between those of the film's equilibria with its two neighbouring solids. In rev-vdW-DF2's tests of this slab with Cl, CO and an adatom, a finer k-mesh than the energies' moved an energy of adsorption by up to 0.008 eV (0.5%), a wider cell (where the site was the same) by 0.005 eV (0.3%), and more held layers by 0.05 eV (3.1%), where the percentages are of those energies' mean size.", "method": "Plane-wave PAW DFT. rev-vdW-DF2 made the structures and vibrations, from starts that learned potentials proposed, and r²SCAN+rVV10, optB88-vdW and RPBE are single points on those structures. optB88-vdW is close kin to rev-vdW-DF2, so their agreement shows little, and RPBE has no dispersion, so it binds large fragments too weakly. A star marks what is adsorbed. Each fragment is alone in its cell on a clean face, where a film that grows is crowded and rough. Energies are electronic, with no zero-point energy unless they say so. The slab is Mo48Si24, with its lowest 32 atoms held, in a cell of 1.35 nm² by 22.5 Å, with a dipole correction. Its k-mesh is 2×2 shifted for structures and 3×3 shifted for energies, which are extrapolated from a Gaussian smearing of 0.2 eV. Each energy had a search for lower electronic states. rev-vdW-DF2's also tested for a magnet, and the other methods have spin only where it found one. Free molecules and solids were relaxed in rev-vdW-DF2 too, in cells and meshes of their own, and each method has one cutoff for them and the slab. Atoms count as bonded within 1.22 times the sum of their covalent radii plus 0.1 Å, and hollows of different stacking aren't told apart. Wavenumbers are with the slab held still, so by the reduced mass the stretch of a bond to one of its atoms is too low, by up to about half where that atom is much the lighter.", "search": "The learned potential PET-MAD relaxed 112 starts, which were made by docking it at random sites. It then tried 64 changes to the lowest. Another learned potential relaxed 144 more starts. DFT relaxed 5 of the proposed structures.", "known_errors": ["Against 9 binding energies of H, O and small molecules on Ru, Rh and Ir, derived from measurements, the mean absolute error was 0.33 eV (29% of the mean size) in rev-vdW-DF2, 0.49 (43%) in r²SCAN+rVV10, 0.33 (29%) in optB88-vdW and 0.29 (25%) in RPBE. In rev-vdW-DF2, all of them were too strong. RPBE's error is mostly that of NH₃ and two alkanes, which it binds too weakly or not at all. In rev-vdW-DF2, 7 differences between them of over 0.2 eV (0.61 on average) were 25% off, and 100% had the right sign. So rev-vdW-DF2 missed our pass mark (0.2 eV and 25%, with differences under 50% off and 85% right in sign). Trends between faces are barely tested. No measured case had a halogen, a precursor or a large ligand, or was on Mo or a compound.", "A random 75 early fragments were searched again, about three times as hard and from another seed. In rev-vdW-DF2 that found a state over 0.1 eV lower (3% of a mean formation energy) in 6 of them, by at most 0.8 eV. The larger ones among them had had about 50 to 65 starts on PET-MAD, where later ones have 112."], "first_starts_that_became_something_else_on_PET-MAD": {"CO* + O*": 17}, "adsorption_energy_eV": {"reaction": "CO2(g) → CO2*", "rev-vdW-DF2": -0.44, "r²SCAN+rVV10": -0.48, "optB88-vdW": -0.45, "RPBE": 0.41, "range": "0.89 eV, 200% of their mean size (0.04 eV without RPBE)", "signs": "differ, but only by RPBE's"}, "formation_energy_eV": {"reaction": "2 H2O(g) + CH4(g) → CO2* + 4 H2(g)", "rev-vdW-DF2": 1.54, "r²SCAN+rVV10": 1.85, "optB88-vdW": 1.42, "RPBE": 2.43, "range": "1.01 eV, 56% of their mean size (0.43 eV without RPBE)", "signs": "agree"}, "desorption": {"about": "Whole, by detailed balance with an ideal gas, assuming that every collision sticks with no barrier, on 15 sites a nm². It may react sooner. The adsorbate's atoms vibrate harmonically on a rigid slab, with imaginary modes and those under 50 cm⁻¹ raised to that, which understates the entropy of what is loosely bound.", "°C": [200, 300, 400], "rev-vdW-DF2_zero_point_change_on_adsorbing_eV": -0.0, "free_energy_of_adsorption_at_10_Pa_eV": {"rev-vdW-DF2": [0.75, 1.01, 1.26], "r²SCAN+rVV10": [0.72, 0.97, 1.22], "optB88-vdW": [0.74, 1.0, 1.24]}, "log10_rate_constant_per_s": {"rev-vdW-DF2": [12.1, 12.9, 13.4], "r²SCAN+rVV10": [11.7, 12.6, 13.1], "optB88-vdW": [12.0, 12.8, 13.3], "range": [0.4, 0.3, 0.3]}, "unbound_at_this_structure_or_too_weakly_bound_for_a_rate_in": ["RPBE"]}, "in_rev-vdW-DF2": {"bonded": "O to 1 Mo (×2); C to 2 Mo and 1 Si", "bonds_to_the_slab_Å": {"O1–Mo(s)": [2.12], "C2–Si(s)": [1.94], "C2–Mo(s)": [2.45, 2.56], "O3–Mo(s)": [2.14]}, "own_bonds_Å": {"O1–C2": 1.3, "C2–O3": 1.29}, "bader_charge_e": -1.44, "bader_charges_e": {"O1": -1.1, "C2": 0.75, "O3": -1.09}, "work_function_eV": {"clean": 4.7, "with_it": 5.02}, "d_band_centre_of_the_bonded_atoms_when_clean_eV": -0.28, "largest_move_of_a_slab_atom_Å": 0.18, "wavenumbers_cm-1": "164 214 264 320 327 496 696 1092 1324", "poses_and_their_eV_above_it_on_the_structures_mesh": [["O to 1 Mo (×2); C to 2 Mo and 1 Si", 0.0], ["no bond to the slab", 0.26]], "structure_Å": "O1 0.00 0.00 1.58; C2 0.22 1.25 1.29; O3 -0.61 2.19 1.59; Mo(s) -0.10 -0.61 -0.44; Mo(s) -0.88 2.51 -0.51; Si(s) 1.64 1.63 0.02"}, "run_times": ["a search for a fragment's poses with the learned potential PET-MAD (75 atoms): 700 s on 16 vCPUs (AMD EPYC).", "relaxations with a learned potential, and not DFT (75 atoms): 7 s on one shared H100.", "rev-vdW-DF2 relaxation of a slab, 6 runs (72 to 75 atoms): 31 to 300 s each on 16 vCPUs (AMD EPYC).", "rev-vdW-DF2 single point on a slab, with a search for lower electronic states, 3 runs (72 to 75 atoms): 19 to 420 s each on 16 vCPUs (AMD EPYC).", "r²SCAN+rVV10 single point on a slab, with a search for lower electronic states, 2 runs (72 to 75 atoms): 95 to 225 s each on 16 vCPUs (AMD EPYC).", "optB88-vdW single point on a slab, with a search for lower electronic states, 2 runs (72 to 75 atoms): 30 to 70 s each on 16 vCPUs (AMD EPYC).", "RPBE single point on a slab, with a search for lower electronic states, 2 runs (72 to 75 atoms): 39 to 60 s each on 16 vCPUs (AMD EPYC).", "rev-vdW-DF2 force constants of an adsorbate by finite differences in the DFT code (75 atoms): 381 s on 16 vCPUs (AMD EPYC)."]}